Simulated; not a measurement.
{"formula": "YIr4In", "space_group": "F-43m", "property": "band gap", "method": {"name": "HSE06, without phonons or spin–orbit coupling", "program": "dft", "known_error": "In our tests HSE06 closed several narrow gaps, of up to 0.3 eV, and an optical one of 0.75 eV. A zero can also be false where the real crystal has a lower symmetry."}, "structure": {"cell": {"a": 7.473}, "sites": [["Y", "4a", 0, 0, 0], ["Ir", "16e", 0.6244, 0.6244, 0.6244], ["In", "4c", 0.25, 0.25, 0.25]], "relaxed_in": "r²SCAN", "starting_structure": "a calculated one from the Alexandria database"}, "values": {"band_gap_eV": 0.0, "band_gap_with_spin_orbit_eV": null}, "ground_state": {"method": "r²SCAN", "program": "dft", "energy_above_hull_meV_per_atom": 71, "band_gap_eV": 0.0, "band_gap_with_spin_orbit_eV": 0.0, "magnetic_order": "none"}, "notes_on_the_results": {"notes": ["HSE06 with spin–orbit coupling wasn't run, since so plain a metal would have no gap with it either."]}, "run_times": {"this_property": ["HSE06 single point with band energies (6 atoms, 5×5×5 k-mesh, bands at 5 k-points): 18 s on 16 vCPUs (AMD EPYC)."]}}